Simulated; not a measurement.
{"formula": "Sc2AlF9", "space_group": "P-3m1", "property": "surface energy and band edges", "of": {"face": "(0 0 0 1)", "termination": "half a plane of F, with Sc at 1.22 Å beneath it as cut"}, "method": {"name": "r²SCAN on a slab", "program": "dft"}, "notes": ["The cut leaves half of one plane on each side, and a face that ends in a whole plane can have very different values.", "The cut breaks 11.5 Sc–F (2.00 Å) bonds per nm², for the two new faces together.", "The slab is bare and stoichiometric. A learned potential (PET-OMat) chose its cut and starting positions, from which r²SCAN relaxed it.", "The remaining notes are on the crystal's structure and ground state.", "The gap of a halide in r²SCAN is typically 25 to 35% too narrow, by our tests."], "caution": "Some of these results are doubtful; see the notes after them.", "structure": {"cell": {"a": 5.486, "c": 6.748}, "sites": [["Sc", "2d", "1/3", "2/3", 0.3188], ["Al", "1a", 0, 0, 0], ["F", "3f", 0.5, 0, 0.5], ["F", "6i", 0.1561, 0.8439, 0.1531]], "relaxed_in": "r²SCAN", "starting_structure": "a calculated one, made by putting other elements into a structure from the Materials Project or the Crystallography Open Database and relaxing it with the learned potential PET-OMat", "slab": {"atoms": 48, "thickness_A": 13.5, "surface_cell": {"a": 5.49, "b": 9.5, "gamma": 90.0}}}, "values": {"surface_energy_J_per_m2": null, "ionisation_energy_eV": null, "electron_affinity_eV": null}, "ground_state": {"method": "r²SCAN", "program": "dft", "energy_above_hull_meV_per_atom": 6, "magnetic_order": "none"}, "notes_on_the_results": {"notes": ["More than 3.5 Å below the face, neighbouring atoms move 0.7 Å against each other as the slab relaxes, so it may no longer be a piece of this crystal. So its figures are unreliable, and none is given as a value."], "on_the_method": {"known_error": "None applies, since it gives no value."}}, "run_times": {"this_property": ["The learned potential PET-OMat, first guess at the structure, which DFT may not use (12 atoms): 9 s on 4 vCPUs (AMD EPYC).", "The learned potential PET-OMat, screening and relaxations of candidate slabs, 3 runs (at most 128 atoms): from 2.1 min (1 face) to 17 min (12 faces) on 16 vCPUs (AMD EPYC), summing to 21 min.", "r²SCAN relaxation in a fixed cell, 5 runs (cell with vacuum): from 23 s (36 atoms, 9 k-points, 5 steps) to 59 s (120 atoms, 4 k-points, 7 steps) on 16 vCPUs (AMD EPYC), summing to 3.4 min.", "r²SCAN single point, 7 runs (cell with vacuum): from 17 s (36 atoms, 12 k-points) to 42 s (120 atoms, 6 k-points) on 16 vCPUs (AMD EPYC), summing to 2.9 min.", "r²SCAN single point, 4 runs: from 10 s (24 atoms, 42 k-points) to 27 s (36 atoms, 6 k-points, cell with vacuum) on 4 vCPUs (AMD EPYC), summing to 63 s.", "r²SCAN single point with band energies, 2 runs (cell with vacuum): 46 s (60 atoms, 12 k-points, bands at 29 k-points) and 71 s (120 atoms, 6 k-points, bands at 17 k-points) on 16 vCPUs (AMD EPYC).", "r²SCAN single point with band energies (12 atoms, 36 k-points, bands at 1 k-point): 6 s on 4 vCPUs (AMD EPYC).", "HSE06 single point with band energies (12 atoms, 36 k-points, bands at 1 k-point): 8 s on 16 vCPUs (AMD EPYC).", "HSE06 single point, 2 runs (cell with vacuum): 46 s (36 atoms, 6 k-points) and 1.9 min (72 atoms, 4 k-points) on 16 vCPUs (AMD EPYC).", "Together these used 8.6 vCPU-hours.", "These runs were for 3 cuts of its faces together."]}}